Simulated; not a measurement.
{"formula": "La3Ni2Zn2", "space_group": "C2/m", "property": "plasma frequency and Fermi velocity", "method": {"name": "r²SCAN", "program": "The DFT code and BoltzTraP2 26.3.1", "known_error": "In our tests on 28 metals, its plasma frequencies missed the measured ones by 13% in the median and were mostly too high, most of all in the magnets Fe and FeSn, at 1.7 and 2.6 times the measured."}, "notes": ["BoltzTraP2 interpolated the bands from 1018 irreducible k-points. The sums over the Fermi surface are at 300 K, without spin–orbit coupling. The plasma frequency is Drude's, unscreened. All electrons are taken to have one mean free path λ, which isn't calculated. Correlations that make electrons heavier are left out."], "values": {"plasma_frequency_eV": 3.05, "rms_fermi_velocity_1e5_m_per_s": 2.96, "resistivity_times_mean_free_path_1e-16_ohm_m2": 16.8, "lowest_plasma_frequency_eV": 2.74, "highest_plasma_frequency_eV": 3.21, "resistivity_times_mean_free_path_along_best_axis_1e-16_ohm_m2": 14.8, "resistivity_times_mean_free_path_along_worst_axis_1e-16_ohm_m2": 21.6}, "structure": {"cell": {"a": 11.224, "b": 3.961, "c": 7.877, "beta": 109.42}, "sites": [["La", "2a", 0, 0, 0], ["La", "4i", 0.1934, 0, 0.6777], ["Ni", "4i", 0.3153, 0, 0.075], ["Zn", "4i", 0.4772, 0, 0.66]], "relaxed_in": "r²SCAN", "starting_structure": "a calculated one from the Alexandria database"}, "ground_state": {"method": "r²SCAN", "program": "dft", "energy_above_hull_meV_per_atom": 11, "magnetic_order": "none"}, "notes_on_the_results": {"notes": ["The plasma frequency is 3.21 eV at 16° from the normal to the bc plane, 3.17 along b and 2.74 at 16° from c, with a root mean square of 3.05. On their own k-mesh, these sums have 0.96 states per eV and atom at the Fermi level.", "The resistivity times λ is 14.8 × 10⁻¹⁶ Ω m² along b, 15.3 at 16° from the normal to the bc plane and 21.6 at 16° from c, with a harmonic mean of 16.8."]}, "run_times": {"this_property": ["r²SCAN single point with band energies, 5 runs (7 atoms, 288 k-points): from 10 s (bands at 134 k-points) to 20 s (bands at 1,018 k-points) on 16 vCPUs (AMD EPYC), summing to 79 s.", "BoltzTraP2, band interpolation and Boltzmann transport, 3 runs (7 atoms): from 3 s (5 bands, 134 irreducible k-points) to 5 s (6 bands, 1,018 irreducible k-points) on 4 vCPUs (AMD EPYC), summing to 11 s.", "Together these used 22 vCPU-minutes."]}}